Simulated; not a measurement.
{"formula": "AcSeF", "space_group": "P6_3/mmc", "property": "refractive index and optical absorption", "method": {"name": "r²SCAN by independent particles, moved to HSE06's gap, without excitons, local fields, phonons or spin–orbit coupling", "program": "dft", "known_error": "In our tests on 54 crystals with direct gaps over 1.2 eV, it missed the refractive index measured below the gap by 3% on average, while Abbe numbers were about a quarter too high, and absorption near the edge was often only half the measured."}, "notes": ["The onsets share the error of HSE06's gap. In our tests on 150 semiconductors to which it gave 1 to 4 eV, HSE06 missed the measured gap by 0.3 eV on average, and was up to about 1 eV too narrow in ionic ones.", "The remaining notes are on the crystal's structure and ground state.", "The gap in r²SCAN is typically 20 to 30% too narrow, by our tests.", "With spin–orbit coupling a gap in r²SCAN is usually too narrow, so it needn't be nearer the real one than the gap without."], "caution": "Some of these results are doubtful; see the notes after them.", "structure": {"cell": {"a": 4.372, "c": 8.435}, "sites": [["Ac", "2c", "1/3", "2/3", 0.25], ["Se", "2a", 0, 0, 0], ["F", "2d", "1/3", "2/3", 0.75]], "relaxed_in": "r²SCAN", "starting_structure": "a guess, made by putting other elements into another crystal's structure, and relaxing or resizing it with learned potentials"}, "values": {"refractive_index_at_long_wavelengths": 2.24, "electronic_permittivity": 5.02, "refractive_index_at_589_nm": 2.33, "refractive_index_at_589_nm_by_polarisation": {"across c": 2.31, "along c": 2.39}, "birefringence_at_long_wavelengths": 0.069, "birefringence_at_589_nm": 0.08, "abbe_number": 17, "onset_of_direct_absorption_at_1_per_μm_eV": 3.09, "onset_above_band_gap_eV": 0.09, "onset_of_direct_absorption_at_10_per_μm_eV": 4.26, "direct_absorption_at_589_nm_per_μm": 0, "efficiency_of_an_ideal_solar_cell_0.5_μm_thick_by_direct_absorption_percent": 3.5}, "ground_state": {"method": "r²SCAN", "program": "dft", "energy_above_hull_meV_per_atom": 0, "magnetic_order": "none"}, "notes_on_the_results": {"notes": ["Every transition is moved up by 0.41 eV, which makes the least direct gap 3.01 eV, as in HSE06. That is also its band gap.", "The transition across r²SCAN's least direct gap, at Γ, is weak: its Kane energy 2|p|²/m is 0.98 eV, as a mean over polarisations (0.00 across c and 2.9 along c). The first transition at that point whose mean Kane energy is 1 eV or more lies 0.06 eV higher.", "The polarisations' onsets lie close together: their spread, from where one reaches 1 per μm to where all do, is 0.03 eV.", "Up to 10 eV, the mean ε₂, smoothed by 0.1 eV, has a peak of 12 at 6.3 eV.", "Sunlight (AM1.5G) offers 1.8 mA/cm² above the band gap of 3.01 eV, of which a film 500 nm thick on a mirror, with no reflection at its front, absorbs 1.4. With only the radiative loss of a perfect absorber with that gap, a film's efficiency would be 3.5%.", "Spin–orbit coupling, which is left out, narrows the least direct gap by 0.20 eV, and may move the onsets by as much.", "The remaining notes are on the crystal's structure and ground state.", "Learned potentials relaxed some other structures of this formula and put them higher, and DFT didn't calculate them, so one may still be lower."]}, "run_times": {"this_property": ["HSE06 single point with band energies (6 atoms, 81 k-points, bands at 2 k-points): 14 s on 16 vCPUs (AMD EPYC).", "r²SCAN single point with independent-particle optics, 2 runs (6 atoms, 196 k-points): 9 s (1 k-point for the optics, 37 empty bands) and 3.2 min (51 empty bands, k·p interpolation between the k-points) on 4 vCPUs (Intel Xeon).", "Together these used 17 vCPU-minutes."]}}